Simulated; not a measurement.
{"formula": "BiAlTeCl4", "space_group": "I-4", "property": "second-order optical susceptibility", "method": {"name": "r²SCAN perturbation theory to third order, for the electrons at low frequency with the ions held, on the structure from r²SCAN+rVV10", "program": "The DFT code, with our own scripts for the figures over directions", "known_error": "In our tests on 17 crystals with gaps over 1.5 eV in r²SCAN, a main entry was typically 15% from the one measured with infrared light and at worst 3 times it, in NaNO₂, and small entries were far rougher."}, "notes": ["The response has local fields but no excitons, and keeps r²SCAN's own gap, which is about 2.5 eV on its k-mesh, though a mesh can miss the band edges.", "d is half of χ⁽²⁾, in Voigt's notation with x, y and z along a, b and c. Symmetry, and Kleinman's at low frequency, gives the entries that aren't listed, and all change sign in the inverted crystal.", "A powder's d is Kurtz and Perry's root mean square over orientations, which ignores phase matching. The largest d is a size, without its sign.", "Miller's ratio is the powder's d over the cube of the mean linear susceptibility.", "If spin–orbit coupling, which this response leaves out, makes the real gap narrower than r²SCAN's is without it, the electrons' response is probably larger.", "The tests that give the known error had no compound of Bi.", "The remaining notes are on the crystal's structure and ground state.", "Without spin–orbit coupling, the gap in r²SCAN+rVV10 of a compound of Pb, Bi or Po can be far wider than the real one, as it is in PbTe and Bi₂Te₃.", "With spin–orbit coupling a gap in r²SCAN+rVV10 is usually too narrow, so it needn't be nearer the real one than the gap without."], "values": {"powder_d_pm_per_V": 1.65, "largest_d_with_pump_and_harmonic_polarised_alike_pm_per_V": 2.26, "light_polarised_for_that_d": "at θ = 55° from z and φ = 7° from x", "d_pm_per_V": {"d31": -1.9, "d14": -0.48}, "refractive_indices_for_light_polarised": {"across c": 1.993, "along c": 1.976}, "miller_ratio_pm_per_V": 0.064}, "structure": {"cell": {"a": 12.208, "c": 11.465}, "sites": [["Bi", "8g", 0.0581, 0.1652, 0.1242], ["Al", "8g", 0.0728, 0.2997, 0.4576], ["Te", "8g", 0.0556, 0.1585, 0.8612], ["Cl", "8g", 0.0487, 0.1366, 0.3877], ["Cl", "8g", 0.0781, 0.6326, 0.5142], ["Cl", "8g", 0.112, 0.6477, 0.1848], ["Cl", "8g", 0.1845, 0.2947, 0.6028]], "relaxed_in": "r²SCAN+rVV10", "starting_structure": "a measured one from the Crystallography Open Database"}, "ground_state": {"method": "r²SCAN+rVV10", "program": "dft", "energy_above_hull_meV_per_atom": 10, "magnetic_order": "none"}, "run_times": {"this_property": ["r²SCAN DFPT Raman tensors and χ⁽²⁾ with their ground state (28 atoms, 3×3×3 k-mesh, further k-points of its own for the field's response): 4.3 min on 16 vCPUs (AMD EPYC)."]}}